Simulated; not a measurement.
{"formula": "In5GaS8", "space_group": "I-4", "property": "lattice thermal conductivity", "of": {"temperature_K": 600}, "method": {"name": "the phonons' Boltzmann equation with three-phonon, four-phonon and isotope scattering but none by electrons, and wave-like tunnelling between branches, on forces from r²SCAN", "program": "The DFT code, phono3py 4.13 and FourPhonon 1.3, with our own scripts for the force constants", "known_error": "In our tests near 300 K, some in PBEsol, crystals that were too anharmonic for this method or had imaginary modes came out at 0.3 to 4 times the measured value."}, "notes": ["In and Ga are ordered here on sites with like surroundings, over which a real sample may mix them at random. The conductivity is the ordered model's. Scattering by disorder is left out, so the disordered alloy's may be several times lower, above all where it mixes unlike masses.", "In r²SCAN the crystal has no gap, or one of under 0.1 eV. Heat that electrons carry, which is most of a good metal's, is left out, and so is their scattering of phonons. In our test, InAs, InSb and black phosphorus, whose calculated gaps are under 0.1 eV, came within 13% of their measured conductivities. Cu, TiC and θ-TaN came within 15% of the lattice's part in published calculations that have that scattering, but W was 4 times as high. Al was about 2 to 3.5 times as high as published even without it. TiN, HfN, TaC and NbC, which were checked for their high values, were 4 to 9 times as high as published lattice parts.", "An element's sites are numbered in the order in which the structure lists them.", "The supercells' electrons are smeared by 0.2 eV, which weakens any anomaly that comes from the Fermi surface.", "Wavevectors q are in the reciprocal axes of the conventional cell."], "caution": "Some of these results are doubtful; see the notes after them.", "values": {"conductivity_W_per_m_K": null}, "structure": {"cell": {"a": 9.111, "c": 7.907}, "sites": [["In", "2a", 0, 0, 0], ["In", "8g", 0.2174, 0.2499, 0.6202], ["Ga", "2c", 0, 0.5, 0.25], ["S", "8g", 0.0353, 0.2663, 0.3601], ["S", "8g", 0.0384, 0.249, 0.8804]], "relaxed_in": "r²SCAN", "starting_structure": "a calculated one from the Alexandria database"}, "ground_state": {"method": "r²SCAN", "program": "dft", "energy_above_hull_meV_per_atom": 112, "magnetic_order": "none"}, "notes_on_the_results": {"notes": ["The conductivity isn't settled, since in displacements as large as thermal motion's at 600 K the cubic forces are 30.5% of the harmonic ones, and we trust force constants of the lattice at rest only up to 30%. The fitted force constants give no imaginary phonon.", "Its phonons' widths are on average 18.2% of their frequencies, counting none as over 100%, where we trust this perturbation theory only up to 8%. The solution itself came to 0.45 W/(m K), as a mean over directions. That and the figures below may be far off, and count as no values. In our tests, crystals that were too anharmonic mostly came out at 0.4 to 0.9 times their measured conductivities, but CuI at 4 times. The force constants were fitted to the forces in 100 randomly displaced supercells, without the long-range forces of Born charges, which need a gap.", "By direction, the solution came to 0.49 W/(m K) in the plane of a and b, and 0.36 along c.", "The heat capacity is 1.74 MJ/(m³ K). In displacements as large as classical thermal motion's, the cubic forces are 30% of the harmonic ones. The strongest bonds set that figure, which says little of a loosely held atom. Over all the modes, most of which carry little heat, the phonons' widths are on average 18.2% of their frequencies. Four-phonon collisions make 29% of the scattering of those that carry the heat.", "Half of the heat is carried by phonons below 37 cm⁻¹, and nine tenths below 142, in a spectrum that reaches 328. Half is carried by free paths of over 1.4 nm, in modes that hold 1.4% of the heat capacity. Half is carried by phonons that are faster than 1.5 km/s, and half by those that live longer than 0.95 ps. These medians follow whichever modes still carry the heat, so more scattering can raise them.", "By frequency, in steps of 25 cm⁻¹ from zero, the shares of the heat are 29, 38, 11, 7, 3, 4, 2, 1, 1 and 2%, with 3% above 250. By branch, counted from the lowest at each wavevector, the first 6 carry 16, 28, 13, 12, 1 and 1%, and the other 36 together 28%.", "These are the 8 modes with the largest shares of the heat on this mesh of 686 wavevectors, each with its number of equivalent wavevectors, its frequency, speed and lifetime, and their joint share: branch 2 at q = (1/7, 0, 1/7), ×8, 17 cm⁻¹, 2.0 km/s, 5.1 ps, 3.8%; branch 2 at q = (1/7, 0, 0), ×4, 12 cm⁻¹, 2.2 km/s, 7.2 ps, 3.3%; branch 1 at q = (1/7, 0, 0), ×4, 10 cm⁻¹, 2.2 km/s, 6.8 ps, 3.1%; branch 2 at q = (1/7, 1/7, 1/7), ×8, 21 cm⁻¹, 2.0 km/s, 4.8 ps, 3.0%; branch 3 at q = (1/7, 0, 0), ×4, 20 cm⁻¹, 3.5 km/s, 2.2 ps, 2.6%; branch 4 at q = (1/7, 1/7, 1/7), ×8, 37 cm⁻¹, 3.2 km/s, 1.1 ps, 1.9%; branch 1 at q = (1/7, 0, 1/7), ×8, 15 cm⁻¹, 1.6 km/s, 3.9 ps, 1.8%; branch 4 at q = (1/7, 0, 1/7), ×8, 31 cm⁻¹, 2.6 km/s, 1.4 ps, 1.8%. The modes nearest Γ also stand for the longer waves that the mesh misses, so their shares, and those of the lowest frequencies, depend on the mesh. The four-phonon rates are sampled at random, so the lifetime and share of a mode that is scattered mostly that way can be far off.", "It would be 13% higher without four-phonon scattering, the same with one isotope of each element, and the same by relaxation times, which treat every collision as resisting the flow. Tunnelling between modes gives 70% of it, or 0.31 W/(m K), which is left out of the shares of the heat above. Our own correction for the longest sound waves, which phono3py's mesh samples poorly, gives 3% of the conductivity. In grains of 100 nm, whose walls scatter every phonon, it is 0.44 W/(m K), or 98% as much. That includes 0.31 W/(m K) of tunnelling, which was calculated again with the walls' scattering added to the modes' widths. Of the heat in those grains, tunnelling aside, half is carried below 37 cm⁻¹ and nine tenths below 145, and the lowest three branches carry 55%. With tunnelling, the conductivity within such a grain is 0.49 W/(m K) along a, 0.49 along b and 0.36 along c. Tunnelling isn't calculated again for the mean values without four-phonon scattering and with one isotope of each element, but is held at 0.31 W/(m K).", "By the fitted force constants, the lowest optical mode at Γ is 27 cm⁻¹, with 82% of its kinetic energy on In (48% on In1 and 34% on In2) and 11% on S; and the lowest mode of the waves that double the cell, at q = (1/2, 0, 1/2), is 28 cm⁻¹, with 85% of its kinetic energy on In (47% on In1 and 37% on In2) and 13% on S (10% on S2). Under 40 cm⁻¹ the fit can be off by tens of cm⁻¹, and can hide a weak instability. A mode can be low because its atoms are heavy, so these shares needn't show which atom is held most loosely.", "At 600 K its phonons are strongly damped. Heat then also shifts their frequencies, which is left out, and can change the value by a third or more.", "A separate calculation of its harmonic spectrum, by frozen waves, found no imaginary mode at its own wavevectors.", "The remaining notes are on the crystal's structure and ground state.", "The ground state's Fermi level lies about 2.0 eV above a gap of about 0.4 eV, with 2 electrons between them for every 14 atoms."]}, "run_times": {"this_property": ["Drawing of randomly displaced supercells: 2 s on 4 vCPUs (AMD EPYC).", "r²SCAN single point, 104 runs: from 9 s (42 atoms, 16 k-points) to 2.2 min (70 atoms, 36 k-points) on 16 vCPUs, summing to 68 min.", "phono3py and FourPhonon, phonon Boltzmann transport with three-phonon scattering and randomly sampled four-phonon processes, after a fit of force constants to given forces (14 atoms, 686 three-phonon q-points): 5.5 min on 16 vCPUs (AMD EPYC).", "Together these used 20 vCPU-hours."]}}